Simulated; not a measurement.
{"property": "core-level binding energies and their shifts (XPS)", "surface": "amorphous InGaZnO₄ with 6.9 OH per nm²", "species": "Pt(MeCp)Me3 (trimethyl(methylcyclopentadienyl)platinum), adsorbed whole. Its Pt is bonded to 2 O of the surface; 1 of its C is bonded to 1 Zn of the surface. Within the adsorbate 4 Pt–C bonds opened. Within the slab 2 Zn–O bonds opened and 1 Ga–O bond formed.", "structure_from": "r²SCAN+rVV10 in our DFT code relaxed it, after a search with a learned potential. It's the lowest structure found in which the adsorbate stays whole, and its reactions, which may lead lower, weren't searched for. In that functional it lies at -1.09 eV from the clean slab and the free adsorbate.", "series": ["Core levels after adsorption of Pt(MeCp)Me3 on hydroxylated amorphous oxides, changing the oxide"], "slab": "The slab was cut from a glass that the learned potential PET-MAD-S 1.6 quenched from the melt, and that r²SCAN+rVV10 relaxed to zero stress. Its lower part is held, and carries three split water molecules. That potential placed the water, and annealed the slab, and r²SCAN+rVV10 then chose among several forms. Here its cell has 55 O, 12 Zn, 12 In, 12 Ga, 30 H, Pt and 9 C in all, on 1.16 nm², which makes 0.86 of the added species per nm². This is one patch of 1.2 nm² of one glass, whose sites differ from each other and from other patches'. The clean face is metastable, as a rearranged form of a slab of 105 atoms lies about 0.4 eV lower in r²SCAN+rVV10.", "definition": "A binding energy is the energy that takes one electron out of that atom's core shell, with the other electrons relaxed and the nuclei held, as in the main line of an X-ray photoelectron spectrum (XPS). It counts from the clean face's vacuum level, with the substrate's own lines held where they are on the clean face, as spectra are aligned in practice. A measured spectrum counts from the sample's Fermi level, and so lies several eV lower, so it's the distances between the lines here, the substrate's included, that compare with one. A shift is this line less the other, so that a positive one is a higher binding energy. Its initial-state part is the change in the depth of the shell's Kohn–Sham level without a hole, and its final-state part is the rest, which is negative where the hole is better screened. Satellites, multiplets and vibrations are left out.", "method": "Plane-wave PAW DFT in VASP 6.6.1, in r²SCAN, HSE06 and PBEsol, all on that one structure, with a cutoff of 450 eV, real-space projectors, Gaussian smearing of 0.05 eV, the Γ point, and the Coulomb kernel cut off across the vacuum. The PAW files are O, Zn, In_d, Ga_d, H, Pt and C. Each energy is the difference of two self-consistent total energies, with and without the hole (ΔSCF). The hole is spherical and has no spin, and the rest of the core is frozen. The runs have no spin. The electron leaves the slab. Our own classical correction turns the thin slab, with a hole in every cell, into a thick solid with one hole. It treats the hole as a charge in a layered dielectric (after Komsa and Pasquarello, Phys. Rev. Lett. 110, 095505, 2013), whose permittivity is the slab's own answer to a field in r²SCAN. With a hole the bands' fillings are held, with few or no empty bands, so VASP's warnings of too few bands and of their order are expected. The energy is minimised until a step gains under 3 meV, or for at most 16 steps (twice, if those still gain over 30), in PBEsol from the ground state's orbitals, and then in each other functional from the last one's. That aims at the state which grows out of the ground state, though where the hole pulls an empty level down, electrons can drift into it. Charges are Bader's, from critic2, and count the hole's own. They're only a rough guide to a shift, since a hole makes its atom's basin swell, and the border between two atoms of one element moves easily. So a species' gain of Bader electrons overstates what the hole draws from the slab, most of all where its atom is bonded to the surface. A bond here is a distance within about 0.4 Å of the sum of two covalent radii.", "scale": "The calculation gives only differences, so each functional is made to match one measured line of each element, which no shift depends on: Pt 4f7/2 at 71.07 eV from the Fermi level in platinum (as given by NIST Technical Note 1289), with HSE06 made to match r²SCAN on Pt(MeCp)Me3 gas instead; C 1s at 290.84 eV in CH4 gas (as given by Wang and Chong, 2025); Zn 2p3/2 at 1021.8 eV from the Fermi level in zinc (as given by the X-Ray Data Booklet), with HSE06 made to match r²SCAN on ZnMe2 gas instead; O 1s at 539.9 eV in H2O gas (as given by Ozaki et al., 2016); Ga 2p3/2 at 1116.4 eV from the Fermi level in gallium (as given by the X-Ray Data Booklet), with HSE06 made to match r²SCAN on GaMe3 gas instead; In 3d5/2 at 443.9 eV from the Fermi level in indium (as given by the X-Ray Data Booklet), with HSE06 made to match r²SCAN on InMe3 gas instead. ", "known_errors": "Our lab check was on OH, water and small molecules on oxides, half of them on TiO₂. r²SCAN missed 14 measured shifts between two lines of one element in one sample by 0.30 eV on average, or 11% of their mean size (HSE06 by 0.31 eV and PBEsol by 0.29 eV), and by 1.1 at most, and had the right sign in 14 of the 14 of 0.2 eV or more. It missed 4 distances between lines of unlike elements by 0.34 eV on average, or 0.16% (HSE06 by 0.26 eV and PBEsol by 0.53 eV), and by 0.5 at most. That met our own marks. It had no case like this one, with such a species on this sort of substrate, so these values' errors may be larger. A transition metal's own line in a compound is less sure: r²SCAN missed 6 measured shifts of Ti, Cr, Fe and Co between gases by 0.45 eV on average, or 18% (HSE06 by 0.30 eV). The scale of Pt, Zn, Ga and In is set in a metallic crystal, and carries over to other materials less well. On such scales r²SCAN's binding energies of gases were off from measurements by -0.1 to +0.1 eV for Sn, -1.2 to -0.3 eV for Ti, -1.1 to -0.3 eV for Cr, +0.3 to +0.4 eV for Fe and +0.2 to +0.9 eV for Co (at most 0.3%), and no other element was tested. A distance between such a line and another element's has that error too, and shifts between like compounds should be surer. On the molecules by which we chose the PAW files, r²SCAN's shifts differed on average from those of all-electron PySCF, whose whole core relaxes, by 0.03 eV for Pt (2%; 3 molecules; 0.05 eV in the final-state part alone), 0.05 eV for C (1%; 10 molecules; 0.03 eV in the final-state part alone), 0.14 eV for Zn (6%; 3 molecules; 0.29 eV in the final-state part alone), 0.03 eV for O (2%; 8 molecules; 0.05 eV in the final-state part alone), 0.04 eV for Ga (2%; 4 molecules; 0.29 eV in the final-state part alone) and 0.04 eV for In (2%; 3 molecules; 0.08 eV in the final-state part alone). In tests on a few insulators and semiconductors, a line moved by 0.03 eV on average and 0.16 at most with the holes twice as far apart, at the same coverage (21 holes, in PBEsol); by 0.03 eV on average and 0.10 at most with a thicker slab (9 holes, in PBEsol); by 0.01 eV on average and 0.08 at most with a finer k-mesh (15 holes, in PBEsol); by 0.03 eV on average and 0.13 at most with a cutoff of 600 eV and exact projectors (9 holes, in r²SCAN). Between our thin slabs of one compound, the distance of the substrate's own lines from each other varies by up to about 0.4 eV (0.7 in SrTiO₃). No shift of a surface species from a free molecule was checked against measurements, and such a one also has the error of the face's vacuum level. The lines are for this coverage, and include the field of the species in the other cells. In three PBEsol tests outside metals, a quarter of the coverage moved a line by 0.14 to 0.37 eV, or 14 to 27% of the species' change to the vacuum level. A line also depends on its structure: bonds 0.02 Å shorter moved one molecule's Hf 4f by 0.22 eV.", "doubts_on_the_structure": ["It counts as whole, but has 4 Pt–C bonds stretched by over 18%, and so has gone part of the way to a reaction."], "not_calculated": "The lines of 2 further sorts of atom in or beside the species.", "substrate": {"about": "Its own lines are of a hole on one atom near the clean slab's middle, which is only 5 Å under its outermost atoms, moved by their initial-state shifts to the mean of that element's atoms there.", "binding_energy_eV": {"In 3d5/2": {"r²SCAN": 448.97, "HSE06": 449.05, "PBEsol": 448.82}, "Ga 2p3/2": {"r²SCAN": 1121.72, "HSE06": 1121.84, "PBEsol": 1121.49}, "Zn 2p3/2": {"r²SCAN": 1025.85, "HSE06": 1025.97, "PBEsol": 1025.75}, "O 1s": {"r²SCAN": 534.55, "HSE06": 534.54, "PBEsol": 534.64}}, "standard_deviation_of_those_atoms'_levels_in_r²SCAN_eV": {"In": 0.35, "Ga": 0.36, "Zn": 0.21, "O": 0.43}, "electronic_permittivity_in_the_slab's_middle_in_r²SCAN": 4.0, "change_of_the_vacuum_level_from_the_clean_face's_in_r²SCAN_eV": -0.07}, "lines": [{"line": "Pt 4f7/2", "atom": "Pt1", "which_is": "Pt in Pt(MeCp)Me3, bonded to 4 C, and to 2 O of the surface", "atoms_like_it_with_itself": 1, "bond_lengths_ang": {"C": [2.02, 2.03, 2.05, 2.43], "surface O": [2.24, 2.24]}, "height_over_the_clean_face's_outermost_heavy_atom_ang": 1.5, "binding_energy_eV": {"r²SCAN": 78.3, "HSE06": 78.39, "PBEsol": 77.88}, "shifts": [{"from": "free Pt(MeCp)Me3's Pt bonded to 8 C", "eV": {"r²SCAN": -0.69, "HSE06": -0.6, "PBEsol": -0.82}, "initial-state_part_in_r²SCAN_eV": 0.15, "final-state_part_in_r²SCAN_eV": -0.84}], "in_r²SCAN": {"bader_charge_without_and_with_the_hole_e": [0.71, 0.69], "species'_gain_of_bader_electrons_with_the_hole": 0.23, "correction_for_the_hole's_images_already_included_eV": 3.14}}, {"line": "C 1s", "atom": "C2", "which_is": "C in Pt(MeCp)Me3, bonded to H and 2 C, and to Zn of the surface", "atoms_like_it_with_itself": 1, "bond_lengths_ang": {"H": [1.09], "C": [1.42, 1.45], "surface Zn": [2.23]}, "height_over_the_clean_face's_outermost_heavy_atom_ang": 0.9, "binding_energy_eV": {"r²SCAN": 288.84, "HSE06": 288.9, "PBEsol": 288.92}, "shifts": [{"from": "free Pt(MeCp)Me3's C bonded to H, 2 C and Pt (the one at 290.27 eV in r²SCAN, 1.41, 1.43 and 2.33 Å from its heavy neighbours)", "eV": {"r²SCAN": -1.43, "HSE06": -1.45, "PBEsol": -1.46}, "initial-state_part_in_r²SCAN_eV": -0.5, "final-state_part_in_r²SCAN_eV": -0.93}], "in_r²SCAN": {"bader_charge_without_and_with_the_hole_e": [-0.25, -1.3], "species'_gain_of_bader_electrons_with_the_hole": 0.22, "correction_for_the_hole's_images_already_included_eV": 3.07}}, {"line": "C 1s", "atom": "C3", "which_is": "C in Pt(MeCp)Me3, bonded to 3 H and Pt", "atoms_like_it_with_itself": 3, "bond_lengths_ang": {"H": [1.09, 1.09, 1.09], "Pt": [2.02]}, "height_over_the_clean_face's_outermost_heavy_atom_ang": 2.8, "binding_energy_eV": {"r²SCAN": 288.86, "HSE06": 288.93, "PBEsol": 288.86}, "shifts": [{"from": "free Pt(MeCp)Me3's C bonded to 3 H and Pt", "eV": {"r²SCAN": -0.42, "HSE06": -0.37, "PBEsol": -0.52}, "initial-state_part_in_r²SCAN_eV": 0.36, "final-state_part_in_r²SCAN_eV": -0.78}], "in_r²SCAN": {"bader_charge_without_and_with_the_hole_e": [-0.06, -1.02], "species'_gain_of_bader_electrons_with_the_hole": 0.21, "range_of_the_like_atoms'_initial-state_shifts_from_this_one_eV": [-0.09, 0.09], "correction_for_the_hole's_images_already_included_eV": 3.23}}, {"line": "C 1s", "atom": "C4", "which_is": "C in Pt(MeCp)Me3, bonded to H, 2 C and Pt", "atoms_like_it_with_itself": 1, "bond_lengths_ang": {"H": [1.08], "C": [1.41, 1.45], "Pt": [2.43]}, "height_over_the_clean_face's_outermost_heavy_atom_ang": 2.5, "binding_energy_eV": {"r²SCAN": 288.63, "HSE06": 288.71, "PBEsol": 288.72}, "shifts": [{"from": "free Pt(MeCp)Me3's C bonded to H, 2 C and Pt (the one at 290.01 eV in r²SCAN, 1.42, 1.43 and 2.33 Å from its heavy neighbours)", "eV": {"r²SCAN": -1.38, "HSE06": -1.39, "PBEsol": -1.42}, "initial-state_part_in_r²SCAN_eV": -0.53, "final-state_part_in_r²SCAN_eV": -0.85}], "in_r²SCAN": {"bader_charge_without_and_with_the_hole_e": [-0.14, -1.21], "species'_gain_of_bader_electrons_with_the_hole": 0.18, "correction_for_the_hole's_images_already_included_eV": 3.15}}, {"line": "C 1s", "atom": "C5", "which_is": "C in Pt(MeCp)Me3, bonded to H and 2 C", "atoms_like_it_with_itself": 1, "bond_lengths_ang": {"H": [1.09], "C": [1.38, 1.45]}, "height_over_the_clean_face's_outermost_heavy_atom_ang": 1.1, "binding_energy_eV": {"r²SCAN": 288.62, "HSE06": 288.72, "PBEsol": 288.7}, "shifts": [{"from": "free Pt(MeCp)Me3's C bonded to H, 2 C and Pt (the one at 289.97 eV in r²SCAN, 1.43, 1.43 and 2.33 Å from its heavy neighbours)", "eV": {"r²SCAN": -1.34, "HSE06": -1.35, "PBEsol": -1.4}, "initial-state_part_in_r²SCAN_eV": -0.45, "final-state_part_in_r²SCAN_eV": -0.89}], "in_r²SCAN": {"bader_charge_without_and_with_the_hole_e": [-0.14, -1.26], "species'_gain_of_bader_electrons_with_the_hole": 0.16, "correction_for_the_hole's_images_already_included_eV": 3.11}}, {"line": "C 1s", "atom": "C6", "which_is": "C in Pt(MeCp)Me3, bonded to H and 2 C", "atoms_like_it_with_itself": 1, "bond_lengths_ang": {"H": [1.08], "C": [1.41, 1.42]}, "height_over_the_clean_face's_outermost_heavy_atom_ang": 1.8, "binding_energy_eV": {"r²SCAN": 288.88, "HSE06": 289.02, "PBEsol": 288.91}, "shifts": [{"from": "free Pt(MeCp)Me3's C bonded to H, 2 C and Pt (the one at 290.20 eV in r²SCAN, 1.41, 1.43 and 2.33 Å from its heavy neighbours)", "eV": {"r²SCAN": -1.32, "HSE06": -1.27, "PBEsol": -1.4}, "initial-state_part_in_r²SCAN_eV": -0.18, "final-state_part_in_r²SCAN_eV": -1.14}], "in_r²SCAN": {"bader_charge_without_and_with_the_hole_e": [-0.09, -1.22], "species'_gain_of_bader_electrons_with_the_hole": 0.18, "correction_for_the_hole's_images_already_included_eV": 3.11}}, {"line": "C 1s", "atom": "C7", "which_is": "C in Pt(MeCp)Me3, bonded to 3 C", "atoms_like_it_with_itself": 1, "bond_lengths_ang": {"C": [1.38, 1.45, 1.49]}, "height_over_the_clean_face's_outermost_heavy_atom_ang": 2.1, "binding_energy_eV": {"r²SCAN": 288.88, "HSE06": 288.99, "PBEsol": 288.98}, "shifts": [{"from": "free Pt(MeCp)Me3's C bonded to 3 C and Pt", "eV": {"r²SCAN": -1.65, "HSE06": -1.65, "PBEsol": -1.71}, "initial-state_part_in_r²SCAN_eV": -0.76, "final-state_part_in_r²SCAN_eV": -0.89}], "in_r²SCAN": {"bader_charge_without_and_with_the_hole_e": [-0.04, -1.22], "species'_gain_of_bader_electrons_with_the_hole": 0.18, "correction_for_the_hole's_images_already_included_eV": 3.13}}, {"line": "C 1s", "atom": "C8", "which_is": "C in Pt(MeCp)Me3, bonded to 3 H and C", "atoms_like_it_with_itself": 1, "bond_lengths_ang": {"H": [1.09, 1.09, 1.09], "C": [1.49]}, "height_over_the_clean_face's_outermost_heavy_atom_ang": 2.7, "binding_energy_eV": {"r²SCAN": 289.71, "HSE06": 289.76, "PBEsol": 289.64}, "shifts": [{"from": "free Pt(MeCp)Me3's C bonded to 3 H and C", "eV": {"r²SCAN": -1.1, "HSE06": -1.07, "PBEsol": -1.16}, "initial-state_part_in_r²SCAN_eV": -0.26, "final-state_part_in_r²SCAN_eV": -0.84}], "in_r²SCAN": {"bader_charge_without_and_with_the_hole_e": [-0.01, -1.15], "species'_gain_of_bader_electrons_with_the_hole": 0.14, "correction_for_the_hole's_images_already_included_eV": 3.26}}, {"line": "Zn 2p3/2", "atom": "Zn9", "which_is": "surface Zn bonded to 3 O, and to C of the species", "atoms_like_it_with_itself": 1, "bond_lengths_ang": {"O": [1.9, 2.02, 2.07], "species C": [2.23]}, "height_over_the_clean_face's_outermost_heavy_atom_ang": -0.7, "binding_energy_eV": {"r²SCAN": 1026.38, "HSE06": 1026.52, "PBEsol": 1026.25}, "shifts": [{"from": "the substrate's own line", "eV": {"r²SCAN": 0.54, "HSE06": 0.55, "PBEsol": 0.5}, "initial-state_part_in_r²SCAN_eV": 0.62, "final-state_part_in_r²SCAN_eV": -0.08}], "in_r²SCAN": {"bader_charge_without_and_with_the_hole_e": [1.23, 1.73], "correction_for_the_hole's_images_already_included_eV": 2.94}}, {"line": "O 1s", "atom": "O10", "which_is": "surface O bonded to H and 2 Zn, and to Pt of the species", "atoms_like_it_with_itself": 1, "bond_lengths_ang": {"H": [0.99], "Zn": [1.97, 2.02], "species Pt": [2.24]}, "hydrogen_bonds": ["donated to O, 1.85 Å from the H"], "height_over_the_clean_face's_outermost_heavy_atom_ang": -0.1, "binding_energy_eV": {"r²SCAN": 536.27, "HSE06": 536.28, "PBEsol": 536.32}, "shifts": [{"from": "the substrate's own line", "eV": {"r²SCAN": 1.73, "HSE06": 1.75, "PBEsol": 1.68}, "initial-state_part_in_r²SCAN_eV": 1.0, "final-state_part_in_r²SCAN_eV": 0.73}], "in_r²SCAN": {"bader_charge_without_and_with_the_hole_e": [-1.27, null], "correction_for_the_hole's_images_already_included_eV": 2.97}}, {"line": "Ga 2p3/2", "atom": "Ga11", "which_is": "surface Ga bonded to 5 O", "atoms_like_it_with_itself": 1, "bond_lengths_ang": {"O": [1.86, 1.9, 1.98, 2.0, 2.02]}, "height_over_the_clean_face's_outermost_heavy_atom_ang": -4.4, "binding_energy_eV": {"r²SCAN": 1122.02, "HSE06": 1122.19, "PBEsol": 1121.78}, "shifts": [{"from": "the substrate's own line", "eV": {"r²SCAN": 0.3, "HSE06": 0.35, "PBEsol": 0.29}, "initial-state_part_in_r²SCAN_eV": 0.16, "final-state_part_in_r²SCAN_eV": 0.14}], "in_r²SCAN": {"bader_charge_without_and_with_the_hole_e": [1.92, 2.3], "correction_for_the_hole's_images_already_included_eV": 2.68}}, {"line": "O 1s", "atom": "O12", "which_is": "surface O bonded to H and In, and to Pt of the species", "atoms_like_it_with_itself": 1, "bond_lengths_ang": {"H": [0.97], "In": [2.1], "species Pt": [2.24]}, "height_over_the_clean_face's_outermost_heavy_atom_ang": 0.0, "binding_energy_eV": {"r²SCAN": 535.87, "HSE06": 535.88, "PBEsol": 535.87}, "shifts": [{"from": "the substrate's own line", "eV": {"r²SCAN": 1.32, "HSE06": 1.34, "PBEsol": 1.23}, "initial-state_part_in_r²SCAN_eV": 0.6, "final-state_part_in_r²SCAN_eV": 0.72}], "in_r²SCAN": {"bader_charge_without_and_with_the_hole_e": [-1.24, null], "correction_for_the_hole's_images_already_included_eV": 2.98}}], "agreement_of_the_functionals": {"shifts_whose_sign_they_agree_on": 12, "shifts_whose_sign_they_disagree_on": 0, "their_mean_span": "0.09 eV, or 8% of the shifts' mean size"}, "clean_face's_top_atoms'_binding_energies_in_r²SCAN_eV": ["O bonded to H, Ga and In, 2.7 Å deep: 535.99", "O bonded to H, Ga and In, 0.3 Å deep: 537.20", "Ga bonded to 4 O, 2.0 Å deep: 1121.90", "Ga bonded to 4 O, 2.5 Å deep: 1122.23", "Zn bonded to 4 O, 1.8 Å deep: 1026.25", "O bonded to H and Ga, 0.0 Å deep: 536.09", "O bonded to H and Ga, 0.4 Å deep: 536.46", "O bonded to H and 2 Zn, 1.8 Å deep: 536.45", "O bonded to H, In and Zn, 0.5 Å deep: 535.83", "Ga bonded to 5 O, 1.8 Å deep: 1122.26"], "structure": {"about": "In Å, with z along the outward normal. The atoms with lines are numbered, and the rest of the species and the slab's nearest atoms follow.", "cell_ang": [[10.829, 0.0, 0.0], [0.318, 10.751, 0.0], [0.0, 0.0, 26.0]], "atoms": ["Pt1 0.00 0.00 0.00", "C2 2.09 -3.06 -0.61", "C3 0.63 1.38 1.33", "C4 1.50 -1.59 1.06", "C5 3.19 -2.14 -0.37", "C6 1.10 -2.74 0.35", "C7 2.85 -1.28 0.64", "C8 3.72 -0.21 1.22", "Zn9 0.55 -2.86 -2.21", "O10 -0.71 -1.41 -1.58", "Ga11 -3.10 -3.97 -5.83", "O12 1.65 0.48 -1.43", "H 4.18 -2.17 -0.82", "H 3.77 -0.29 2.31", "H 3.35 0.79 0.99", "H 4.74 -0.29 0.83", "H 1.09 -1.30 2.01", "H 0.18 -3.29 0.51", "H 2.21 -4.06 -1.03", "H 1.07 0.92 2.22", "H -0.18 2.03 1.65", "H 1.40 1.99 0.84", "C -1.50 -0.57 1.23", "H -1.75 0.21 1.95", "H -1.21 -1.47 1.77", "H -2.39 -0.78 0.63", "C -1.27 1.44 -0.70", "H -1.97 1.00 -1.42", "H -1.85 1.87 0.12", "H -0.69 2.23 -1.19", "H 2.36 -0.10 -1.13", "H -1.64 -1.70 -1.42", "H 3.71 -2.71 -2.48", "O -3.11 -5.83 -5.81", "O -0.05 -4.67 -2.23", "O -4.31 -2.85 -4.90", "Zn -0.66 -0.45 -3.30", "O -1.46 -3.22 -6.65", "O -3.97 -3.77 -7.62", "O -2.09 -3.73 -4.09", "O 0.50 -1.97 -4.08", "In 2.24 1.91 -2.85", "H 1.33 3.76 -1.01", "O -0.20 1.37 -3.58", "O 3.40 -2.81 -3.38", "O -3.38 -2.24 -1.77", "H 2.42 -4.19 -3.82", "Ga -3.15 -2.28 -3.58", "Ga -1.56 2.59 -4.00", "O -0.83 4.17 -3.47", "O 1.84 3.73 -1.82", "In -2.58 -2.19 -8.22", "O 2.48 0.55 -4.37", "Zn 2.37 -1.31 -4.13"]}, "run_times": ["the ground state of a slab in VASP, in PBEsol and then r²SCAN and then HSE06, with its answer to a field (131 atoms): 1,899 s on 16 vCPUs (Intel Xeon).", "a core hole of a slab in VASP, in PBEsol and then r²SCAN and then HSE06, 12 runs (131 atoms): 1,000 to 2,121 s each on 16 vCPUs (AMD EPYC, Intel Xeon)."]}